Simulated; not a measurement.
{"subject": "A step of wet etching: the Si–O bond of SiF₃–OSO₂OH, attacked in water by water, helped by H₃PO₄, with 3 further water molecules", "context": "The cluster is a free molecule that stands for one site of SiO₂ in sulfuric acid, with no lattice to hold it. The etchant is met in hot phosphoric acid. Clusters and etchants are crossed systematically, so this needn't be a workable etch, and one step's rate isn't a film's etch rate.", "cluster_smiles": "O=S(=O)(O)[O:2][Si:1](F)(F)F", "etchant_smiles": "[OH2:3].OP(O)(O)=O", "numbered_atoms": "1 is the centre, 2 leaves it, and 3 or an atom like it attacks. Protons on N, O, S and halogens are free to move, so the names are of the starting forms.", "total_charge": 0, "method": {"search": "A learned potential (OrbMol-v2), with a correction for the solvent that we fitted to DFT, searched at random for the complexes, intermediates and saddles, with protons passing directly or by way of the other molecules. It kept only paths on which the named etchant breaks the named bond, though a water may bind the centre too, and which leave the cluster's other bonds whole. So an attack by another of the molecules, on another bond or on a capping group may be faster. Most of that search ran on a quicker network that we taught to copy the potential, which then refined the lowest. All structures are closed shells, so no path by way of radicals, or of the solid's own electrons and holes, was searched.", "structures_and_vibrations": "B3LYP-D4 in PySCF, in a C-PCM continuum of water with SMD's radii (but at least 2 Å for metals), then converged the lowest candidates, followed each saddle downhill to both its ends by relaxations in short steps, and gave the vibrations, by differences of its forces. Its basis is def2-SVP on H to F, and def2-TZVP on heavier atoms without the main groups' f functions, with diffuse functions on N, chalcogens and halogens. Every structure, vibration and energy here is from DFT or beyond. ", "energies": "Final energies are single points by PySCF, in the def2-TZVPD basis with density fitting, in SMD's continuum of water at 25 °C, with SMD18's radii for Br and I and at least 2 Å for each metal. Elements past Kr have def2's scalar-relativistic core potentials, and there is no other relativity, no spin–orbit coupling and no counterpoise correction. The second continuum is C-PCM, with 1.2 times the van der Waals radii (1.32 Å for H, and at least 2.4 Å for metals) and no surface tensions. The values in a vacuum are on the same structures. There most ions with two or more negative charges don't bind their last electrons, which only the basis holds in. CCSD(T) is a composite estimate of its basis limit in a vacuum, with ωB97M-V's solvation energy added: Hartree–Fock in quadruple zeta, MP2's correlation extrapolated from triple and quadruple zeta (both by PySCF), and Psi4's DLPNO-CCSD(T) less its local MP2 in triple zeta, with its normal cut-offs, but for a tight one on pairs and looser ones on triples. The bases are jun-cc-pV(n+d)Z for H, B to F and Al to Cl, cc-pwCVnZ for the d block, and aug-cc-pwCVnZ less its highest diffuse shell for the heavier p block, with core potentials from Cu on. The d block's outer cores and the heavier p block's d shells are correlated, and other cores are frozen. On 14 small reactions of ours, the local approximation was 0.014 eV (0.6% of their mean size) from canonical CCSD(T) on average, and at most 0.04 eV (3%), and bound every complex a little too weakly.", "charges_and_bond_orders": "Charges, Wiberg's bond orders (both in intrinsic atomic orbitals) and frontier levels are ωB97M-V's in SMD. Atoms are numbered by their lines in that point's own structure, and angles are in degrees.", "free_energies": "A free energy adds to each method's energy the zero-point and thermal terms of a rigid rotor and harmonic oscillator, with Grimme's free-rotor entropy for soft modes, at 1 mol/L. Each state is the lowest arrangement that was found for it, with no symmetry number or entropy of conformers, so values are for one bond. Changes of conformer and of hydrogen bonds, the moves of protons away from an intermediate's centre or within the reactants' and products' complexes, and a metal's uptake of water are all taken to be fast.", "barriers_and_rates": "The barrier is the largest rise in free energy along the path, from the separate reactants, their complex, or any intermediate that is reached before that rise's top. B3LYP-D4, with estimated thermal terms, judges which minima off the path are so reached. But where such a minimum seemed deep enough to raise the barrier, and its way in lay within about 30 kJ/mol of that top, ωB97M-V at 25 °C settles it for all methods. Every method's barrier is along the path that is lowest by ωB97M-V, which needn't be its own lowest. Rates are Eyring's, with no tunnelling or recrossing. The continuum is that of pure water at 25 °C at every temperature, which is a rough stand-in for a hot or concentrated bath, and its own entropy is counted in the energy. Bringing molecules together costs a gas's entropy here, so a barrier from the separate reactants probably grows too fast with temperature, by roughly 15 kJ/mol in 100 K, and these rates give no reliable activation energy."}, "known_errors": "These calculations missed their check against measurements, in every method. On 31 measured rates of molecules in water, ωB97M-V's barriers are 13 kJ/mol (17%) off on average, which is over a hundredfold in rate. It orders 49 of 53 clearly different pairs of molecules' rates rightly, but its differences are about as far off as the measured ones are large. Against 19 etch rates of Si, Ge and their compounds, each taken as one site's barrier, it's 27 kJ/mol (30%) off, and orders only 16 of 21 clear pairs rightly, so it doesn't predict selectivities. Its 22 activation energies are 30 kJ/mol (51%) too low on average. No molecule tested an oxidation, fluoride's attack on Si, or any bond of Si or Ge but Si–O, and nothing tested HfO₂, ZrO₂, a low-k film or any III–V compound but AlN. For Si–O bonds, ωB97M-V's barriers are 13 kJ/mol (19%) too high on average for four methylsiloxanes with H₃O⁺ and OH⁻, but 30 (30%) too low against six etch rates of silica. Water's own path also runs in such a bath, so a barrier above water's doesn't mean that this etchant slows the step. In our own tests, three new searches in place of the one, with an earlier and less thorough way of following them up, moved 102 barriers by 4 kJ/mol (6%) on average, 13 of them by over 10, and by at most 26. Converging and vibrating the structures again in a triple-zeta basis on every atom moved 21 smaller cases' barriers by 1.2 kJ/mol (1.4%) on average, and by at most 4. The forces leave out the grid's response. Adding it, on a finer grid, moved 34 structures' free energies by 0.3 kJ/mol on average (0.4% of a typical barrier), and by at most 3.", "separate_reactants": {"about": "The zero of every level is the cluster alone at 1 mol/L, and the etchant together with its waters at 1 mol/L, each in the continuum.", "cluster": {"centre": "Si6", "centre's_charge": 2.18, "centre's_neighbours": [{"atoms": "Si6–O5", "group": "O(S), which leaves", "length_ang": 1.633, "bond_order": 0.69, "charge": -0.94, "hydrogen_bonds_accepted": 0}, {"atoms": "Si6–F7", "group": "F", "length_ang": 1.571, "bond_order": 0.69, "charge": -0.55, "hydrogen_bonds_accepted": 0, "angle_from_the_leaving_atom": 111}, {"atoms": "Si6–F8", "group": "F", "length_ang": 1.572, "bond_order": 0.69, "charge": -0.55, "hydrogen_bonds_accepted": 0, "angle_from_the_leaving_atom": 111}, {"atoms": "Si6–F9", "group": "F", "length_ang": 1.569, "bond_order": 0.69, "charge": -0.55, "hydrogen_bonds_accepted": 0, "angle_from_the_leaving_atom": 107}], "highest_filled_eV": -12.368, "lowest_empty_eV": 0.474}, "etchant_with_its_waters": {"molecules": "H₃PO₄ + 4 H₂O", "highest_filled_eV": -11.133}}, "mechanism": "associative: the centre takes a new group, and the bond breaks afterwards", "lowest_path_found": [{"point": "the reactants' complex", "molecules": "SiSO₄F₃⁻ + H₃PO₄ + H₃O⁺ + 3 H₂O", "free_energy_at_25_C_kJ_per_mol": {"ωB97M-V": -45.1, "PBE0-D3(BJ)": -53.3, "r²SCAN-D4": -53.0, "LC-ωPBE-D3(BJ)": -48.2, "ωB97M-V in C-PCM": -32.6}, "energy_without_thermal_terms_by_ωB97M-V_kJ_per_mol": -106.4, "centre": "Si6", "centre's_charge": 2.14, "centre's_neighbours": [{"atoms": "Si6–O5", "group": "O(S), which leaves", "length_ang": 1.604, "bond_order": 0.76, "charge": -0.96, "hydrogen_bonds_accepted": 0}, {"atoms": "Si6–F7", "group": "F", "length_ang": 1.58, "bond_order": 0.66, "charge": -0.55, "hydrogen_bonds_accepted": 1, "angle_from_the_leaving_atom": 108}, {"atoms": "Si6–F8", "group": "F", "length_ang": 1.581, "bond_order": 0.67, "charge": -0.56, "hydrogen_bonds_accepted": 0, "angle_from_the_leaving_atom": 111}, {"atoms": "Si6–F9", "group": "F", "length_ang": 1.575, "bond_order": 0.68, "charge": -0.56, "hydrogen_bonds_accepted": 0, "angle_from_the_leaving_atom": 115}], "imaginary_modes_counted_as_real_per_cm": ["5i"]}, {"point": "saddle 1", "what": "Between the two ends of its descents, Si6–O10 forms.", "unstable_mode_per_cm": "134i", "that_mode_mostly_changes": ["Si6–O10"], "free_energy_at_25_C_kJ_per_mol": {"ωB97M-V": -31.0, "PBE0-D3(BJ)": -35.3, "r²SCAN-D4": -37.7, "LC-ωPBE-D3(BJ)": -32.7, "ωB97M-V in C-PCM": -14.5}, "energy_without_thermal_terms_by_ωB97M-V_kJ_per_mol": -99.4, "centre": "Si6", "centre's_charge": 2.08, "centre's_neighbours": [{"atoms": "Si6–O5", "group": "O(S), which leaves", "length_ang": 1.63, "bond_order": 0.71, "charge": -0.96, "hydrogen_bonds_accepted": 0}, {"atoms": "Si6–F7", "group": "F", "length_ang": 1.61, "bond_order": 0.62, "charge": -0.59, "hydrogen_bonds_accepted": 0, "angle_from_the_leaving_atom": 103}, {"atoms": "Si6–F8", "group": "F", "length_ang": 1.589, "bond_order": 0.66, "charge": -0.57, "hydrogen_bonds_accepted": 0, "angle_from_the_leaving_atom": 117}, {"atoms": "Si6–F9", "group": "F", "length_ang": 1.59, "bond_order": 0.65, "charge": -0.57, "hydrogen_bonds_accepted": 0, "angle_from_the_leaving_atom": 119}, {"atoms": "Si6–O10", "group": "OH₂", "length_ang": 2.292, "bond_order": 0.21, "charge": -0.68, "hydrogen_bonds_accepted": 1, "angle_from_the_leaving_atom": 78}]}, {"point": "intermediate 1", "what": "an adduct", "molecules": "SiH₂SO₅F₃⁻ + H₃PO₄ + H₃O⁺ + 2 H₂O", "free_energy_at_25_C_kJ_per_mol": {"ωB97M-V": -51.8, "PBE0-D3(BJ)": -59.6, "r²SCAN-D4": -61.2, "LC-ωPBE-D3(BJ)": -61.5, "ωB97M-V in C-PCM": -36.9}, "energy_without_thermal_terms_by_ωB97M-V_kJ_per_mol": -116.9, "centre": "Si6", "centre's_charge": 2.05, "centre's_neighbours": [{"atoms": "Si6–O5", "group": "O(S), which leaves", "length_ang": 1.669, "bond_order": 0.65, "charge": -0.96, "hydrogen_bonds_accepted": 0}, {"atoms": "Si6–F7", "group": "F", "length_ang": 1.615, "bond_order": 0.62, "charge": -0.59, "hydrogen_bonds_accepted": 0, "angle_from_the_leaving_atom": 124}, {"atoms": "Si6–F8", "group": "F", "length_ang": 1.648, "bond_order": 0.58, "charge": -0.61, "hydrogen_bonds_accepted": 0, "angle_from_the_leaving_atom": 95}, {"atoms": "Si6–F9", "group": "F", "length_ang": 1.614, "bond_order": 0.62, "charge": -0.59, "hydrogen_bonds_accepted": 0, "angle_from_the_leaving_atom": 119}, {"atoms": "Si6–O10", "group": "OH₂", "length_ang": 1.867, "bond_order": 0.42, "charge": -0.7, "hydrogen_bonds_accepted": 0, "angle_from_the_leaving_atom": 83}]}, {"point": "saddle 2", "what": "Between the two ends of its descents, Si6–O17 forms.", "unstable_mode_per_cm": "50i", "that_mode_mostly_changes": ["Si6–O17"], "free_energy_at_25_C_kJ_per_mol": {"ωB97M-V": -28.5, "PBE0-D3(BJ)": -28.3, "r²SCAN-D4": -31.5, "LC-ωPBE-D3(BJ)": -30.1, "ωB97M-V in C-PCM": -12.3}, "energy_without_thermal_terms_by_ωB97M-V_kJ_per_mol": -99.1, "centre": "Si6", "centre's_charge": 2.05, "centre's_neighbours": [{"atoms": "Si6–O5", "group": "O(S), which leaves", "length_ang": 1.706, "bond_order": 0.61, "charge": -0.95, "hydrogen_bonds_accepted": 0}, {"atoms": "Si6–F7", "group": "F", "length_ang": 1.603, "bond_order": 0.63, "charge": -0.58, "hydrogen_bonds_accepted": 0, "angle_from_the_leaving_atom": 100}, {"atoms": "Si6–F8", "group": "F", "length_ang": 1.61, "bond_order": 0.62, "charge": -0.58, "hydrogen_bonds_accepted": 0, "angle_from_the_leaving_atom": 95}, {"atoms": "Si6–F9", "group": "F", "length_ang": 1.615, "bond_order": 0.6, "charge": -0.58, "hydrogen_bonds_accepted": 1, "angle_from_the_leaving_atom": 90}, {"atoms": "Si6–O10", "group": "OH₂", "length_ang": 1.907, "bond_order": 0.4, "charge": -0.67, "hydrogen_bonds_accepted": 0, "angle_from_the_leaving_atom": 168}, {"atoms": "Si6–O17", "group": "OH₂", "length_ang": 3.249, "bond_order": 0, "charge": -0.72, "hydrogen_bonds_accepted": 1, "angle_from_the_leaving_atom": 83}]}, {"point": "intermediate 2", "what": "an adduct", "molecules": "SiH₅SO₆F₃ + H₃PO₄ + 2 H₂O", "free_energy_at_25_C_kJ_per_mol": {"ωB97M-V": -63.4, "PBE0-D3(BJ)": -59.7, "r²SCAN-D4": -64.8, "LC-ωPBE-D3(BJ)": -67.1, "ωB97M-V in C-PCM": -50.5}, "energy_without_thermal_terms_by_ωB97M-V_kJ_per_mol": -145.6, "centre": "Si6", "centre's_charge": 1.98, "centre's_neighbours": [{"atoms": "Si6–O5", "group": "O(S), which leaves", "length_ang": 1.822, "bond_order": 0.46, "charge": -0.94, "hydrogen_bonds_accepted": 0}, {"atoms": "Si6–F7", "group": "F", "length_ang": 1.655, "bond_order": 0.56, "charge": -0.62, "hydrogen_bonds_accepted": 0, "angle_from_the_leaving_atom": 92}, {"atoms": "Si6–F8", "group": "F", "length_ang": 1.659, "bond_order": 0.55, "charge": -0.63, "hydrogen_bonds_accepted": 0, "angle_from_the_leaving_atom": 171}, {"atoms": "Si6–F9", "group": "F", "length_ang": 1.656, "bond_order": 0.56, "charge": -0.62, "hydrogen_bonds_accepted": 0, "angle_from_the_leaving_atom": 92}, {"atoms": "Si6–O10", "group": "OH₂", "length_ang": 1.844, "bond_order": 0.43, "charge": -0.69, "hydrogen_bonds_accepted": 0, "angle_from_the_leaving_atom": 85}, {"atoms": "Si6–O18", "group": "OH₂", "length_ang": 1.862, "bond_order": 0.42, "charge": -0.69, "hydrogen_bonds_accepted": 0, "angle_from_the_leaving_atom": 84}]}, {"point": "saddle 3", "what": "Between the two ends of its descents, H26 moves from O16 to O15.", "unstable_mode_per_cm": "358i", "that_mode_mostly_changes": ["O16–H26", "O15–H26"], "free_energy_at_25_C_kJ_per_mol": {"ωB97M-V": -53.5, "PBE0-D3(BJ)": -51.2, "r²SCAN-D4": -60.9, "LC-ωPBE-D3(BJ)": -61.5, "ωB97M-V in C-PCM": -39.4}, "energy_without_thermal_terms_by_ωB97M-V_kJ_per_mol": -123.3, "note": "By ωB97M-V, with the thermal terms, it lies under a neighbouring minimum, and so is no barrier from that side.", "centre": "Si6", "centre's_charge": 1.95, "centre's_neighbours": [{"atoms": "Si6–O5", "group": "O(S), which leaves", "length_ang": 1.832, "bond_order": 0.45, "charge": -0.93, "hydrogen_bonds_accepted": 0}, {"atoms": "Si6–F7", "group": "F", "length_ang": 1.683, "bond_order": 0.53, "charge": -0.61, "hydrogen_bonds_accepted": 1, "angle_from_the_leaving_atom": 92}, {"atoms": "Si6–F8", "group": "F", "length_ang": 1.686, "bond_order": 0.52, "charge": -0.6, "hydrogen_bonds_accepted": 1, "angle_from_the_leaving_atom": 89}, {"atoms": "Si6–F9", "group": "F", "length_ang": 1.657, "bond_order": 0.55, "charge": -0.62, "hydrogen_bonds_accepted": 0, "angle_from_the_leaving_atom": 172}, {"atoms": "Si6–O16", "group": "OH", "length_ang": 1.763, "bond_order": 0.54, "charge": -0.8, "hydrogen_bonds_accepted": 1, "angle_from_the_leaving_atom": 85}, {"atoms": "Si6–O18", "group": "OH₂", "length_ang": 1.879, "bond_order": 0.41, "charge": -0.69, "hydrogen_bonds_accepted": 0, "angle_from_the_leaving_atom": 83}], "other_changing_bonds": [{"atoms": "O15–H26", "length_ang": 1.144, "bond_order": 0.48}, {"atoms": "O16–H26", "length_ang": 1.272, "bond_order": 0.35}]}, {"point": "intermediate 3", "what": "an adduct", "molecules": "SiH₄SO₆F₃⁻ + H₃PO₄ + H₃O⁺ + H₂O", "free_energy_at_25_C_kJ_per_mol": {"ωB97M-V": -50.3, "PBE0-D3(BJ)": -46.0, "r²SCAN-D4": -54.8, "LC-ωPBE-D3(BJ)": -56.4, "ωB97M-V in C-PCM": -34.3}, "energy_without_thermal_terms_by_ωB97M-V_kJ_per_mol": -127.4, "centre": "Si6", "centre's_charge": 1.95, "centre's_neighbours": [{"atoms": "Si6–O5", "group": "O(S), which leaves", "length_ang": 1.864, "bond_order": 0.42, "charge": -0.93, "hydrogen_bonds_accepted": 0}, {"atoms": "Si6–F7", "group": "F", "length_ang": 1.686, "bond_order": 0.52, "charge": -0.61, "hydrogen_bonds_accepted": 1, "angle_from_the_leaving_atom": 90}, {"atoms": "Si6–F8", "group": "F", "length_ang": 1.691, "bond_order": 0.52, "charge": -0.6, "hydrogen_bonds_accepted": 1, "angle_from_the_leaving_atom": 88}, {"atoms": "Si6–F9", "group": "F", "length_ang": 1.658, "bond_order": 0.55, "charge": -0.62, "hydrogen_bonds_accepted": 0, "angle_from_the_leaving_atom": 175}, {"atoms": "Si6–O16", "group": "OH", "length_ang": 1.732, "bond_order": 0.57, "charge": -0.85, "hydrogen_bonds_accepted": 1, "angle_from_the_leaving_atom": 86}, {"atoms": "Si6–O18", "group": "OH₂", "length_ang": 1.888, "bond_order": 0.4, "charge": -0.68, "hydrogen_bonds_accepted": 0, "angle_from_the_leaving_atom": 85}]}, {"point": "saddle 4", "what": "Between the two ends of its descents, Si6–O5 breaks.", "unstable_mode_per_cm": "48i", "that_mode_mostly_changes": ["O5–Si6"], "free_energy_at_25_C_kJ_per_mol": {"ωB97M-V": -35.3, "PBE0-D3(BJ)": -37.9, "r²SCAN-D4": -42.7, "LC-ωPBE-D3(BJ)": -40.8, "ωB97M-V in C-PCM": -19.0}, "energy_without_thermal_terms_by_ωB97M-V_kJ_per_mol": -106.1, "centre": "Si6", "centre's_charge": 2.03, "centre's_neighbours": [{"atoms": "Si6–O5", "group": "O(S), which leaves", "length_ang": 2.92, "bond_order": 0.05, "charge": -0.96, "hydrogen_bonds_accepted": 1}, {"atoms": "Si6–F7", "group": "F", "length_ang": 1.674, "bond_order": 0.55, "charge": -0.61, "hydrogen_bonds_accepted": 1, "angle_from_the_leaving_atom": 81}, {"atoms": "Si6–F8", "group": "F", "length_ang": 1.628, "bond_order": 0.6, "charge": -0.59, "hydrogen_bonds_accepted": 0, "angle_from_the_leaving_atom": 69}, {"atoms": "Si6–F9", "group": "F", "length_ang": 1.613, "bond_order": 0.61, "charge": -0.59, "hydrogen_bonds_accepted": 0, "angle_from_the_leaving_atom": 173}, {"atoms": "Si6–O16", "group": "OH", "length_ang": 1.669, "bond_order": 0.68, "charge": -0.86, "hydrogen_bonds_accepted": 1, "angle_from_the_leaving_atom": 76}, {"atoms": "Si6–O18", "group": "OH₂", "length_ang": 1.856, "bond_order": 0.43, "charge": -0.69, "hydrogen_bonds_accepted": 0, "angle_from_the_leaving_atom": 89}]}, {"point": "the products' complex", "molecules": "HSO₄⁻ + SiHOF₃ + H₂PO₄⁻ + 2 H₃O⁺ + H₂O", "free_energy_at_25_C_kJ_per_mol": {"ωB97M-V": -50.3, "PBE0-D3(BJ)": -62.1, "r²SCAN-D4": -62.6, "LC-ωPBE-D3(BJ)": -54.7, "ωB97M-V in C-PCM": -21.8}, "energy_without_thermal_terms_by_ωB97M-V_kJ_per_mol": -122.3, "centre": "Si6", "centre's_charge": 2.13, "centre's_neighbours": [{"atoms": "Si6–O5", "group": "OH(S), which leaves", "length_ang": 4.019, "bond_order": 0, "charge": -0.84, "hydrogen_bonds_accepted": 0}, {"atoms": "Si6–F7", "group": "F", "length_ang": 1.592, "bond_order": 0.65, "charge": -0.57, "hydrogen_bonds_accepted": 0}, {"atoms": "Si6–F8", "group": "F", "length_ang": 1.586, "bond_order": 0.66, "charge": -0.57, "hydrogen_bonds_accepted": 0}, {"atoms": "Si6–F9", "group": "F", "length_ang": 1.583, "bond_order": 0.66, "charge": -0.57, "hydrogen_bonds_accepted": 0}, {"atoms": "Si6–O10", "group": "OH", "length_ang": 1.591, "bond_order": 0.82, "charge": -0.91, "hydrogen_bonds_accepted": 1}], "imaginary_modes_counted_as_real_per_cm": ["8i"]}], "barrier": {"at_25_C_kJ_per_mol": {"ωB97M-V": 28.1, "PBE0-D3(BJ)": 31.2, "r²SCAN-D4": 29.7, "LC-ωPBE-D3(BJ)": 31.4, "ωB97M-V in C-PCM": 31.5}, "range_over_the_methods_kJ_per_mol": 3.4, "that_range_as_percent_of_ωB97M-V's_barrier": 12, "by_ωB97M-V_it_runs": "from intermediate 2 to saddle 4", "its_parts_by_ωB97M-V_kJ_per_mol": {"energy_in_a_vacuum": -14.1, "the_continuum": 53.5, "zero_point_energy": -7.8, "thermal_enthalpy": 1.0, "minus_T_times_entropy": -4.7}, "the_same_rise_by_the_structures'_B3LYP-D4_kJ_per_mol": 26.2}, "rates": [{"celsius": 25, "barrier_by_ωB97M-V_kJ_per_mol": 28.1, "log10_of_the_rate_per_second_with_1_mol_per_L_of_etchant": {"ωB97M-V": 7.9, "PBE0-D3(BJ)": 7.3, "r²SCAN-D4": 7.6, "LC-ωPBE-D3(BJ)": 7.3, "ωB97M-V in C-PCM": 7.3}}, {"celsius": 80, "barrier_by_ωB97M-V_kJ_per_mol": 28.0, "log10_of_the_rate_per_second_with_1_mol_per_L_of_etchant": {"ωB97M-V": 8.7, "PBE0-D3(BJ)": 8.2, "r²SCAN-D4": 8.4, "LC-ωPBE-D3(BJ)": 8.2, "ωB97M-V in C-PCM": 8.2}}, {"celsius": 160, "barrier_by_ωB97M-V_kJ_per_mol": 28.1, "log10_of_the_rate_per_second_with_1_mol_per_L_of_etchant": {"ωB97M-V": 9.6, "PBE0-D3(BJ)": 9.1, "r²SCAN-D4": 9.3, "LC-ωPBE-D3(BJ)": 9.1, "ωB97M-V in C-PCM": 9.2}}], "other_minima": [{"point": "intermediate 4", "what": "an adduct", "molecules": "SiH₂PSO₈F₃²⁻ + 2 H₃O⁺ + 2 H₂O", "free_energy_at_25_C_kJ_per_mol": {"ωB97M-V": -58.4, "PBE0-D3(BJ)": -64.3, "r²SCAN-D4": -65.3, "LC-ωPBE-D3(BJ)": -66.3, "ωB97M-V in C-PCM": -29.5}, "energy_without_thermal_terms_by_ωB97M-V_kJ_per_mol": -138.7, "centre": "Si6", "centre's_charge": 2.03, "centre's_neighbours": [{"atoms": "Si6–O5", "group": "O(S), which leaves", "length_ang": 1.791, "bond_order": 0.5, "charge": -0.96, "hydrogen_bonds_accepted": 0}, {"atoms": "Si6–F7", "group": "F", "length_ang": 1.623, "bond_order": 0.61, "charge": -0.59, "hydrogen_bonds_accepted": 0, "angle_from_the_leaving_atom": 91}, {"atoms": "Si6–F8", "group": "F", "length_ang": 1.622, "bond_order": 0.61, "charge": -0.59, "hydrogen_bonds_accepted": 0, "angle_from_the_leaving_atom": 90}, {"atoms": "Si6–F9", "group": "F", "length_ang": 1.664, "bond_order": 0.55, "charge": -0.63, "hydrogen_bonds_accepted": 0, "angle_from_the_leaving_atom": 178}, {"atoms": "Si6–O11", "group": "O(P)", "length_ang": 1.682, "bond_order": 0.61, "charge": -0.96, "hydrogen_bonds_accepted": 0, "angle_from_the_leaving_atom": 88}]}], "ways_into_side_wells": [{"from": "the reactants' complex", "to": "intermediate 4", "point": "held point 1", "what": "No lower saddle was found for this part, in which Si6–O11 forms and H23 moves from O13 to O16. In its place this is the structure relaxed with Si6–O11 held apart, from which DFT falls to the bonded side when it's let go.", "force_left_on_that_bond_eV_per_ang": 0.09, "free_energy_at_25_C_kJ_per_mol": {"ωB97M-V": -26.7, "PBE0-D3(BJ)": -34.4, "r²SCAN-D4": -35.7, "LC-ωPBE-D3(BJ)": -29.5, "ωB97M-V in C-PCM": -6.1}, "energy_without_thermal_terms_by_ωB97M-V_kJ_per_mol": -91.7, "centre": "Si6", "centre's_charge": 2.14, "centre's_neighbours": [{"atoms": "Si6–O5", "group": "O(S), which leaves", "length_ang": 1.613, "bond_order": 0.74, "charge": -0.96, "hydrogen_bonds_accepted": 0}, {"atoms": "Si6–F7", "group": "F", "length_ang": 1.575, "bond_order": 0.67, "charge": -0.56, "hydrogen_bonds_accepted": 0, "angle_from_the_leaving_atom": 109}, {"atoms": "Si6–F8", "group": "F", "length_ang": 1.582, "bond_order": 0.67, "charge": -0.56, "hydrogen_bonds_accepted": 0, "angle_from_the_leaving_atom": 111}, {"atoms": "Si6–F9", "group": "F", "length_ang": 1.577, "bond_order": 0.67, "charge": -0.56, "hydrogen_bonds_accepted": 0, "angle_from_the_leaving_atom": 113}, {"atoms": "Si6–O11", "group": "O(P)", "length_ang": 3.367, "bond_order": 0, "charge": -1.07, "hydrogen_bonds_accepted": 0, "angle_from_the_leaving_atom": 75}]}, {"from": "intermediate 1", "to": "an adduct", "point": "saddle 5", "what": "Between the two ends of its descents, Si6–O15 forms.", "unstable_mode_per_cm": "52i", "that_mode_mostly_changes": ["Si6–O15"], "free_energy_at_25_C_kJ_per_mol": {"ωB97M-V": -8.8, "PBE0-D3(BJ)": -13.1, "r²SCAN-D4": -18.1, "LC-ωPBE-D3(BJ)": -15.8, "ωB97M-V in C-PCM": 20.9}, "energy_without_thermal_terms_by_ωB97M-V_kJ_per_mol": -85.9, "centre": "Si6", "centre's_charge": 2.03, "centre's_neighbours": [{"atoms": "Si6–O5", "group": "O(S), which leaves", "length_ang": 1.699, "bond_order": 0.6, "charge": -0.95, "hydrogen_bonds_accepted": 0}, {"atoms": "Si6–F7", "group": "F", "length_ang": 1.643, "bond_order": 0.59, "charge": -0.61, "hydrogen_bonds_accepted": 0, "angle_from_the_leaving_atom": 93}, {"atoms": "Si6–F8", "group": "F", "length_ang": 1.612, "bond_order": 0.61, "charge": -0.59, "hydrogen_bonds_accepted": 0, "angle_from_the_leaving_atom": 108}, {"atoms": "Si6–F9", "group": "F", "length_ang": 1.633, "bond_order": 0.6, "charge": -0.59, "hydrogen_bonds_accepted": 0, "angle_from_the_leaving_atom": 146}, {"atoms": "Si6–O15", "group": "O(P)", "length_ang": 2.948, "bond_order": 0.06, "charge": -1.02, "hydrogen_bonds_accepted": 1, "angle_from_the_leaving_atom": 74}, {"atoms": "Si6–O17", "group": "OH₂", "length_ang": 1.847, "bond_order": 0.45, "charge": -0.69, "hydrogen_bonds_accepted": 0, "angle_from_the_leaving_atom": 83}]}, {"from": "an adduct", "to": "intermediate 4", "point": "saddle 6", "what": "Between the two ends of its descents, Si6–O17 breaks.", "unstable_mode_per_cm": "48i", "that_mode_mostly_changes": ["Si6–O17"], "free_energy_at_25_C_kJ_per_mol": {"ωB97M-V": -32.9, "PBE0-D3(BJ)": -34.1, "r²SCAN-D4": -36.8, "LC-ωPBE-D3(BJ)": -39.5, "ωB97M-V in C-PCM": -6.1}, "energy_without_thermal_terms_by_ωB97M-V_kJ_per_mol": -105.5, "centre": "Si6", "centre's_charge": 2.02, "centre's_neighbours": [{"atoms": "Si6–O5", "group": "O(S), which leaves", "length_ang": 1.785, "bond_order": 0.51, "charge": -0.95, "hydrogen_bonds_accepted": 0}, {"atoms": "Si6–F7", "group": "F", "length_ang": 1.643, "bond_order": 0.58, "charge": -0.58, "hydrogen_bonds_accepted": 1, "angle_from_the_leaving_atom": 85}, {"atoms": "Si6–F8", "group": "F", "length_ang": 1.654, "bond_order": 0.57, "charge": -0.62, "hydrogen_bonds_accepted": 0, "angle_from_the_leaving_atom": 171}, {"atoms": "Si6–F9", "group": "F", "length_ang": 1.625, "bond_order": 0.61, "charge": -0.59, "hydrogen_bonds_accepted": 0, "angle_from_the_leaving_atom": 90}, {"atoms": "Si6–O15", "group": "O(P)", "length_ang": 1.68, "bond_order": 0.61, "charge": -0.96, "hydrogen_bonds_accepted": 0, "angle_from_the_leaving_atom": 94}, {"atoms": "Si6–O17", "group": "OH₂", "length_ang": 3.336, "bond_order": 0, "charge": -0.82, "hydrogen_bonds_accepted": 0, "angle_from_the_leaving_atom": 72}]}], "net_reaction": {"about": "That bond's reaction with the neutral reagent, between separate molecules in the continuum with no explicit water, each at 1 mol/L but for water, which is pure. Against eight measured equilibria, ωB97M-V's net reactions are 28 kJ/mol (109%) too favourable for the four in which HF replaces a borate's OH, and 6 (47%) off on average for the rest.", "smiles": "O + O=S(=O)(O)O[Si](F)(F)F >> O=S(=O)(O)O + O[Si](F)(F)F", "free_energy_at_25_C_kJ_per_mol": {"ωB97M-V": -49.6, "PBE0-D3(BJ)": -49.8, "r²SCAN-D4": -49.1, "LC-ωPBE-D3(BJ)": -49.2, "CCSD(T)": -48.2, "ωB97M-V in C-PCM": -48.1}, "energy_without_thermal_terms_by_ωB97M-V_kJ_per_mol": -33.6}, "other_saddles_or_held_points": {"about": "These are the structures' own B3LYP-D4 energies, with no thermal terms, above the reactants' complex. None is on the paths above.", "list": [{"between": ["the products' complex", "an adduct"], "is_a_saddle": true, "energy_kJ_per_mol": -3.3, "changing_bonds_ang": ["O–Si 2.38"]}, {"between": ["the products' complex", "intermediate 2"], "is_a_saddle": true, "energy_kJ_per_mol": 16.1, "changing_bonds_ang": ["O–Si 2.37", "O–H 1.04", "O–H 1.48"]}, {"between": ["intermediate 3", "an adduct"], "is_a_saddle": true, "energy_kJ_per_mol": 33.1, "changing_bonds_ang": ["Si–O 2.68", "O–H 1.41", "O–H 1.07"]}, {"between": ["an adduct", "an adduct"], "is_a_saddle": true, "energy_kJ_per_mol": 36.1, "changing_bonds_ang": ["Si–O 2.75"]}]}, "starts_in_the_search": 10184, "series": ["SiF₃ bound to a glass's dopant through O, in which what changes is the group that leaves", "SiF₃–OSO₂OH with each etchant"], "structures_ang": {"the separate cluster": ["O 1.394 1.017 0.937", "S 0.072 1.256 0.472", "O -0.309 2.484 -0.131", "O -0.877 0.892 1.655", "O -0.289 0.121 -0.589", "Si 0.321 -1.366 -0.879", "F 1.748 -1.266 -1.529", "F 0.421 -2.199 0.450", "F -0.664 -2.067 -1.879", "H -1.816 1.128 1.492"], "the reactants' complex": ["O 1.027 2.535 0.625", "S -0.189 2.522 -0.167", "O -0.601 3.798 -0.684", "O -1.265 1.720 0.410", "O 0.185 1.630 -1.495", "Si 1.508 1.207 -2.296", "F 1.143 0.021 -3.275", "F 2.024 2.403 -3.191", "F 2.720 0.769 -1.389", "O -0.087 -0.790 3.200", "O -0.813 -2.341 1.302", "P -0.603 -1.852 -0.092", "O 0.825 -1.232 -0.317", "O -0.759 -3.002 -1.122", "O -1.659 -0.774 -0.554", "O -0.662 -2.389 -3.611", "O 1.852 0.117 1.709", "O -1.703 1.177 3.130", "H -1.548 0.136 -0.172", "H 0.742 -0.404 2.770", "H -0.774 -0.016 3.223", "H -0.426 -1.458 2.498", "H 1.253 -0.775 0.471", "H -0.734 -2.750 -2.115", "H -0.129 -1.581 -3.699", "H -1.537 -2.150 -3.958", "H 1.685 1.045 1.427", "H 2.799 0.048 1.912", "H -1.641 1.451 2.190", "H -2.633 0.935 3.269"], "saddle 1": ["O -2.228 2.712 -1.120", "S -1.914 1.481 -0.443", "O -2.884 0.413 -0.607", "O -1.491 1.676 0.947", "O -0.551 0.897 -1.111", "Si 0.023 0.694 -2.623", "F -1.055 1.470 -3.533", "F 1.334 1.510 -3.000", "F -0.082 -0.744 -3.293", "O 1.539 -0.498 -1.385", "O 0.826 -2.126 1.855", "P 0.910 -0.720 2.327", "O -0.458 -0.034 2.657", "O 1.689 -0.732 3.702", "O 1.667 0.187 1.299", "O 1.142 2.656 1.286", "O 0.252 -2.671 -0.564", "O -2.219 -2.269 -0.951", "H 1.506 1.216 1.348", "H 1.688 -0.166 -0.466", "H -2.460 -1.324 -0.823", "H -0.760 -2.499 -0.734", "H -0.875 0.553 1.959", "H 1.750 0.124 4.162", "H 1.341 3.134 2.107", "H 2.416 -0.618 -1.785", "H 0.761 -1.940 -1.020", "H 0.165 2.603 1.241", "H 0.440 -2.508 0.432", "H -2.473 -2.478 -1.863"], "intermediate 1": ["O -1.993 -1.448 -1.823", "S -1.942 -0.096 -1.289", "O -2.213 -0.067 0.161", "O -2.698 0.886 -2.026", "O -0.411 0.358 -1.321", "Si 0.762 0.504 -2.499", "F 1.096 1.886 -3.265", "F -0.188 -0.038 -3.732", "F 1.850 -0.675 -2.674", "O 1.774 1.195 -1.090", "O 1.492 -2.085 0.424", "P 1.000 -1.140 1.534", "O -0.536 -1.314 1.774", "O 1.678 -1.716 2.834", "O 1.385 0.294 1.280", "O 0.243 2.352 2.272", "O -0.064 -3.266 -1.119", "O -2.129 2.266 1.577", "H 0.704 1.508 1.916", "H 1.657 0.814 -0.152", "H -2.357 3.011 0.997", "H 0.417 -3.503 -1.928", "H -1.166 -0.827 1.161", "H 1.628 -1.147 3.623", "H 0.285 2.326 3.245", "H 2.720 1.362 -1.246", "H 0.811 -2.570 -0.226", "H -0.791 2.332 1.973", "H -0.781 -2.653 -1.408", "H -2.234 1.452 1.027"], "saddle 2": ["O 3.783 -1.310 0.276", "S 2.411 -1.187 0.717", "O 1.649 -2.435 0.576", "O 2.266 -0.607 2.057", "O 1.689 -0.119 -0.196", "Si 1.649 0.142 -1.882", "F 3.141 0.679 -2.113", "F 1.542 -1.417 -2.268", "F 0.636 1.382 -1.670", "O 1.208 0.400 -3.719", "O -1.212 1.206 4.283", "P -1.063 0.778 2.768", "O 0.405 1.177 2.426", "O -1.982 1.787 2.006", "O -1.389 -0.658 2.541", "O -0.945 -2.191 0.562", "O -1.419 -0.878 -1.554", "O -2.035 1.632 -0.598", "H -1.145 -1.561 1.346", "H 1.147 1.304 -4.077", "H 1.618 -0.167 -4.398", "H -2.076 1.011 4.688", "H 1.092 0.444 2.326", "H -2.766 2.145 -0.980", "H -1.165 -1.680 -0.313", "H 0.054 -2.342 0.570", "H -1.784 -0.006 -1.275", "H -2.081 -1.273 -2.142", "H -1.221 2.031 -0.954", "H -2.007 1.712 0.995"], "intermediate 2": ["O -1.669 -0.706 -2.080", "S -0.401 -1.607 -1.934", "O -0.787 -2.920 -2.362", "O 0.695 -0.999 -2.662", "O -0.040 -1.532 -0.463", "Si -0.673 -2.292 1.068", "F -2.123 -2.653 0.355", "F -1.170 -2.761 2.579", "F 0.043 -3.741 0.712", "O -1.242 -0.591 1.500", "O -0.025 2.574 1.098", "P -0.792 2.462 -0.260", "O -1.561 1.172 -0.344", "O -1.701 3.737 -0.346", "O 0.179 2.696 -1.449", "O 2.110 0.988 -1.430", "O 1.775 0.659 1.249", "O 0.947 -1.734 1.796", "H 1.740 0.224 -1.930", "H -1.924 -0.526 2.189", "H -1.405 0.119 0.793", "H 0.654 1.843 1.265", "H -1.625 0.124 -1.485", "H -2.511 3.719 0.195", "H 2.952 1.220 -1.852", "H 0.981 2.062 -1.492", "H 2.563 0.896 1.766", "H 2.045 0.708 0.295", "H 1.280 -0.793 1.590", "H 1.686 -2.347 1.641"], "saddle 3": ["O 0.622 -0.066 3.137", "S 0.961 -0.702 1.897", "O 0.461 -2.040 1.687", "O 2.532 -0.843 1.795", "O 0.571 0.138 0.705", "Si 1.112 1.792 0.134", "F 2.424 1.786 1.190", "F 0.131 2.493 1.313", "F 1.466 3.257 -0.554", "O -2.685 -0.728 0.462", "O -0.117 -2.884 -0.826", "P -0.114 -1.731 -1.900", "O -1.166 -0.693 -1.586", "O -0.406 -2.495 -3.249", "O 1.289 -1.164 -2.091", "O 2.017 0.917 -1.101", "O -2.348 1.393 1.737", "O -0.432 1.694 -0.931", "H 2.938 0.054 1.746", "H -2.456 -1.489 1.027", "H -2.505 0.162 1.013", "H 0.072 -2.603 0.107", "H -2.069 -0.756 -0.361", "H -1.286 -2.908 -3.315", "H 2.439 1.478 -1.770", "H 1.618 -0.173 -1.623", "H -2.431 1.241 2.692", "H -1.463 1.797 1.608", "H -0.737 0.779 -1.246", "H -0.439 2.292 -1.698"], "intermediate 3": ["O 0.034 -0.366 3.194", "S 0.537 -0.953 1.985", "O -0.055 -2.208 1.579", "O 2.075 -1.281 2.167", "O 0.477 -0.001 0.821", "Si 1.328 1.621 0.476", "F 2.379 1.353 1.767", "F 0.198 2.361 1.494", "F 1.999 3.080 0.062", "O -2.737 -0.383 -0.135", "O -0.293 -2.800 -1.037", "P 0.074 -1.635 -2.024", "O -0.832 -0.446 -1.851", "O -0.037 -2.307 -3.443", "O 1.572 -1.292 -1.922", "O 2.281 0.726 -0.659", "O -2.398 1.444 1.527", "O 0.037 1.822 -0.888", "H 2.576 -0.434 2.239", "H -2.557 0.402 0.558", "H -1.977 -0.433 -0.821", "H -0.237 -2.590 -0.065", "H -2.747 -1.226 0.354", "H -0.922 -2.633 -3.687", "H 2.852 1.277 -1.215", "H 1.865 -0.427 -1.380", "H -2.967 2.202 1.317", "H -1.484 1.799 1.566", "H -0.744 2.353 -0.659", "H -0.297 0.974 -1.320"], "saddle 4": ["O 0.256 -1.310 3.614", "S 0.724 -1.195 2.251", "O 0.779 -2.464 1.528", "O 2.265 -0.757 2.300", "O 0.049 -0.143 1.482", "Si 1.382 2.120 0.206", "F 2.293 2.024 1.607", "F 0.084 2.603 1.062", "F 2.024 3.479 -0.381", "O -3.162 0.065 -0.667", "O -0.387 -2.655 -0.809", "P -0.012 -1.601 -1.893", "O -0.795 -0.324 -1.826", "O -0.286 -2.435 -3.198", "O 1.524 -1.321 -1.839", "O 2.139 0.781 -0.444", "O -2.443 0.577 1.605", "O 0.229 1.951 -1.239", "H 2.353 0.207 2.458", "H -2.804 0.350 0.571", "H -2.321 -0.149 -1.158", "H 0.065 -2.572 0.088", "H -3.704 -0.740 -0.687", "H -0.269 -1.926 -4.028", "H 2.868 0.436 0.095", "H 1.774 -0.479 -1.336", "H -2.491 1.538 1.752", "H -1.468 0.316 1.634", "H -0.506 2.588 -1.268", "H -0.160 1.035 -1.481"], "the products' complex": ["O 1.332 -3.814 0.043", "S 1.101 -2.386 0.056", "O 2.174 -1.640 0.747", "O -0.223 -1.984 0.535", "O 1.180 -1.970 -1.470", "Si -2.763 -1.286 -1.098", "F -4.161 -1.106 -1.837", "F -3.151 -1.798 0.351", "F -2.015 -2.444 -1.876", "O -1.991 0.106 -1.077", "O 0.438 0.507 -1.764", "P 1.171 1.718 -1.243", "O 0.831 3.009 -2.105", "O 0.895 2.123 0.189", "O 2.711 1.395 -1.453", "O 1.721 0.530 2.042", "O -1.476 1.623 1.069", "O -0.714 -0.291 2.597", "H -1.281 0.900 1.768", "H -1.155 -0.625 3.394", "H -1.028 0.246 -1.392", "H 0.938 -0.996 -1.596", "H 0.908 2.895 -3.069", "H 1.957 -0.322 1.523", "H 0.854 0.299 2.494", "H 1.469 1.218 1.329", "H -0.554 1.923 0.737", "H -1.864 1.129 0.293", "H 3.326 2.083 -1.143", "H -0.629 -1.040 1.956"], "intermediate 4": ["O 0.388 2.591 0.688", "S -0.009 2.185 -0.661", "O 0.297 3.167 -1.681", "O -1.451 1.795 -0.681", "O 0.767 0.876 -0.943", "Si 1.464 0.159 -2.429", "F 0.159 0.613 -3.280", "F 2.746 1.143 -2.292", "F 2.123 -0.565 -3.774", "O -1.027 -0.634 2.357", "O 1.463 -1.323 -1.635", "P 1.135 -1.934 -0.246", "O -0.318 -1.852 0.122", "O 1.632 -3.410 -0.473", "O 2.081 -1.342 0.834", "O -2.127 -0.617 -1.150", "O 1.240 0.623 2.293", "O -2.654 1.192 1.738", "H 1.773 -0.541 1.383", "H -0.166 -0.125 2.510", "H -1.747 0.085 2.109", "H -0.837 -1.172 1.529", "H -1.397 -1.180 -0.683", "H 1.502 -4.017 0.277", "H -1.860 0.372 -1.032", "H -2.117 -0.828 -2.102", "H 1.006 1.426 1.755", "H 1.789 0.915 3.038", "H -2.302 1.516 0.876", "H -3.555 0.880 1.552"], "held point 1": ["O 0.700 2.545 0.328", "S -0.229 2.499 -0.790", "O -0.323 3.721 -1.546", "O -1.506 1.872 -0.484", "O 0.442 1.404 -1.823", "Si 1.965 1.218 -2.318", "F 1.968 0.394 -3.661", "F 2.645 2.616 -2.612", "F 2.878 0.487 -1.261", "O -0.796 -0.664 2.472", "O 0.821 -1.915 -1.859", "P 0.673 -2.391 -0.472", "O -0.711 -2.010 0.183", "O 0.790 -3.972 -0.442", "O 1.765 -1.937 0.560", "O -2.364 -0.687 -1.177", "O 1.478 0.374 1.820", "O -2.461 1.181 2.049", "H 1.685 -1.020 0.959", "H 0.105 -0.206 2.372", "H -1.523 0.075 2.324", "H -0.838 -1.270 1.676", "H -1.389 -1.499 -0.427", "H 0.743 -4.386 0.438", "H -2.085 0.245 -1.043", "H -2.289 -0.847 -2.131", "H 1.265 1.184 1.298", "H 2.181 0.616 2.444", "H -2.211 1.498 1.154", "H -3.378 0.872 1.971"], "saddle 5": ["O 2.639 -0.569 0.766", "S 1.612 -0.773 1.791", "O 1.033 -2.122 1.713", "O 2.055 -0.401 3.115", "O 0.378 0.142 1.419", "Si 0.055 1.800 1.595", "F 1.586 2.227 1.183", "F 0.094 2.142 3.170", "F -0.539 3.152 0.899", "O 1.819 1.636 -2.382", "O -2.141 -0.523 -0.178", "P -1.360 -0.048 -1.400", "O -2.371 0.193 -2.603", "O -0.389 -1.241 -1.868", "O -0.537 1.176 -1.224", "O -1.401 -2.568 1.056", "O -1.695 1.211 1.650", "O 2.254 -0.749 -1.783", "H -1.946 0.476 0.977", "H 2.181 0.269 -2.068", "H 0.916 1.615 -1.964", "H -1.742 -1.721 0.535", "H -3.056 -0.490 -2.716", "H -0.792 -2.124 -1.939", "H -1.941 -2.675 1.861", "H 2.341 2.267 -1.862", "H -0.436 -2.388 1.344", "H -2.369 1.910 1.577", "H 2.428 -0.735 -0.784", "H 1.324 -1.089 -1.880"], "saddle 6": ["O -0.958 -1.777 -1.745", "S -1.426 -1.346 -0.422", "O -2.867 -1.395 -0.269", "O -0.727 -2.098 0.651", "O -0.944 0.107 -0.201", "Si -1.023 1.655 -1.087", "F -0.933 2.346 0.401", "F -1.275 3.150 -1.747", "F -2.158 1.030 -2.068", "O -0.085 -0.618 2.932", "O 2.195 0.141 -0.348", "P 1.707 0.499 -1.723", "O 2.777 1.261 -2.575", "O 1.307 -0.753 -2.563", "O 0.524 1.503 -1.722", "O 1.220 1.195 1.857", "O -3.966 1.192 0.416", "O 1.851 -2.213 0.560", "H -3.675 0.279 0.229", "H 0.827 -2.245 0.599", "H -0.392 -1.212 2.210", "H 0.536 1.818 1.533", "H 3.679 0.891 -2.557", "H 0.462 -1.228 -2.278", "H 1.666 0.819 1.032", "H 0.438 -1.173 3.532", "H 0.687 0.394 2.337", "H -3.725 1.335 1.343", "H 2.186 -2.281 1.474", "H 2.088 -1.276 0.200"]}, "run_times": ["search by a learned potential (OrbMol-v2) plus a model of solvation (30 atoms): 746 s on 32 vCPUs (AMD EPYC).", "convergence of saddles, with the descents to their ends, by B3LYP-D4 in C-PCM water, in PySCF, 14 runs (30 atoms): 253 to 3,940 s each on 16 vCPUs (AMD EPYC, Intel Xeon).", "relaxation of the lowest candidates by B3LYP-D4 in C-PCM water, in PySCF, 9 runs (30 atoms): 386 to 899 s each on 16 vCPUs (AMD EPYC, Intel Xeon).", "vibrations by B3LYP-D4 in C-PCM water, in PySCF, 13 runs (30 atoms): 1,142 to 2,107 s each on 32 vCPUs (AMD EPYC, Intel Xeon).", "def2-TZVPD single points in PySCF, in four functionals in SMD water, and in ωB97M-V also in C-PCM and a vacuum, 16 runs (30 atoms): 908 to 1,724 s each on 8 vCPUs (AMD EPYC, Intel Xeon).", "search by a learned potential (OrbMol-v2) plus a model of solvation, 4 runs (3 to 10 atoms): 10 to 242 s each on 4 vCPUs (AMD EPYC).", "relaxation of the lowest candidates by B3LYP-D4 in C-PCM water, in PySCF, 4 runs (3 to 10 atoms): 16 to 310 s each on 4 vCPUs (AMD EPYC, Intel Xeon).", "vibrations by B3LYP-D4 in C-PCM water, in PySCF, 4 runs (3 to 10 atoms): 7 to 216 s each on 4 vCPUs (AMD EPYC).", "search by a learned potential (OrbMol-v2) plus a model of solvation, 2 runs (20 atoms): 369 to 636 s each on 16 vCPUs (AMD EPYC, Intel Xeon).", "relaxation of the lowest candidates by B3LYP-D4 in C-PCM water, in PySCF, 2 runs (20 atoms): 146 to 182 s each on 8 vCPUs (AMD EPYC).", "vibrations by B3LYP-D4 in C-PCM water, in PySCF, 2 runs (20 atoms): 343 to 352 s each on 16 vCPUs (AMD EPYC, Intel Xeon).", "def2-TZVPD single points in PySCF, in four functionals in SMD water, and in ωB97M-V also in C-PCM and a vacuum, 6 runs (3 to 20 atoms): 18 to 464 s each on 4 vCPUs (AMD EPYC, Intel Xeon)."]}